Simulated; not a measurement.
{"formula": "AgCdRhF6", "space_group": "P4_2nm", "property": "relaxed structure and formation energy", "method": {"name": "r²SCAN", "program": "dft", "known_error": "On oxides and halides in our tests, it missed measured formation enthalpies by 0.07 eV per atom and volumes by 1% on average. Its competing phases and elements may have used any of our builds. Put on one zero, their energies agreed within 0.13 meV per atom in nine of ten, but about one magnetic run in fifty ended in another state."}, "notes": ["A learned potential took the relaxation's first steps, and DFT finished it. No distortion of lower symmetry was looked for, except any that an order of spins or orbitals brings, so the crystal may be unstable against one.", "The hull is built from a list of measured and predicted phases of these elements, in the same method. Most of those were relaxed by a learned potential and then loosely by DFT, which in a few left the potential's cell as it was.", "In our tests the cohesive energies of 22 transition metals missed by 0.4 eV per atom on average, and a compound carries its elements' errors in proportion.", "A label such as F1 counts that element's sites, in the structure's order.", "The formation energy is relative to fcc Ag, hcp Cd, fcc Rh and F₂ molecules.", "Our list of phases has no other structure of this formula, so none was compared.", "r²SCAN puts Cu's and Ag's filled d levels too high, so such a compound's gap is typically 1 to 2 eV too narrow, and can close."], "values": {"formation_energy_eV_per_atom": -1.876, "energy_above_hull_meV_per_atom": 34, "cohesive_energy_eV_per_atom": 3.5, "band_gap_eV": 1.74, "gap_is_direct": false, "least_direct_gap_eV": 1.8, "density_g_per_cm3": 5.52, "volume_Å3_per_atom": 14.62, "magnetic_order": "none", "dimensions_of_bonding": 3, "is_polar": true, "nearest_neighbours_Å": {"Rh–F": 1.99, "Cd–F": 2.23, "Ag–F": 2.33}, "neighbours": {"Ag": "6 F (2 at 2.33, 2 at 2.38 and 2 at 2.40 Å) [AgF₆ octahedron, angles 70 to 103°]", "Cd": "6 F (2 at 2.23, 2 at 2.26 and 2 at 2.28 Å) [CdF₆ octahedron, angles 67 to 101°]", "Rh": "6 F (4 at 1.99 and 2 at 2.00 Å) [RhF₆ octahedron, angles 79 to 97°]", "F1": "1 Rh at 1.99 Å, 1 Cd at 2.28 Å and 1 Ag at 2.33 Å", "F2": "1 Rh at 2.00 Å, 1 Cd at 2.23 Å and 1 Ag at 2.40 Å", "F3": "1 Rh at 1.99 Å, 1 Cd at 2.26 Å and 1 Ag at 2.38 Å"}, "shortest_distances_of_other_pairs_Å": {"Ag–Cd": 3.36, "Ag–Rh": 3.43, "Cd–Rh": 3.44}, "lowest_mixture_of_other_formulas": [{"formula": "Ag3RhF6", "space_group": "P2_1/c", "share_of_atoms": 0.37, "formation_energy_eV_per_atom": -1.463, "structure_is_by_analogy": true}, {"formula": "CdF2", "space_group": "Fm-3m", "share_of_atoms": 0.333, "formation_energy_eV_per_atom": -2.495, "structure_is_from": "the Materials Project"}, {"formula": "RhF3", "space_group": "R-3c", "share_of_atoms": 0.296, "formation_energy_eV_per_atom": -1.811, "structure_is_from": "the Materials Project"}], "energy_above_that_mixture_meV_per_atom": 34}, "structure": {"cell": {"a": 5.074, "c": 10.223}, "sites": [["Ag", "2a", 0, 0, 0], ["Cd", "2a", 0, 0, 0.3282], ["Rh", "2a", 0, 0, 0.6646], ["F", "4c", 0.176, 0.176, 0.5144], ["F", "4c", 0.1911, 0.1911, 0.8068], ["F", "4c", 0.2227, 0.2227, 0.1725]], "relaxed_in": "r²SCAN", "before_relaxation": {"source": "a calculated one from the Alexandria database", "space_group": "P4_2nm", "cell": {"a": 5.157, "c": 10.4}, "sites": [["Ag", "2a", 0, 0, 0], ["Cd", "2a", 0, 0, 0.3274], ["Rh", "2a", 0, 0, 0.6638], ["F", "4c", 0.1759, 0.1759, 0.5135], ["F", "4c", 0.1892, 0.1892, 0.8073], ["F", "4c", 0.2221, 0.2221, 0.1709]]}}, "notes_on_the_results": {"notes": ["Through its 6 F, Ag shares edges with 1 Cd and 1 Rh, and corners with 4 Cd and 4 Rh. Through its 6 F, Cd shares edges with 1 Ag and 1 Rh, and corners with 4 Ag and 4 Rh. Through its 6 F, Rh shares edges with 1 Ag and 1 Cd, and corners with 4 Ag and 4 Cd.", "No moments survive from a start with parallel spins.", "The band gap is indirect, from a point near k = (0.17, 0.17, 0) to A. The least direct gap lies at A. Here k is in the reciprocal axes of the conventional cell."]}, "run_times": {"relaxation_and_ground_state": ["The learned potential PET-MAD, first guess at the structure, which DFT may not use (18 atoms): 15 s on 4 vCPUs (AMD EPYC).", "r²SCAN single point, 2 runs (18 atoms): 35 s (144 k-points) and 36 s (75 k-points, spin-polarised) on 4 vCPUs (Intel Xeon).", "r²SCAN relaxation (18 atoms, 75 k-points, 5 steps): 8 s on 16 vCPUs (Intel Xeon).", "r²SCAN single point with band energies (18 atoms, 75 k-points, bands at 44 k-points): 12 s on 16 vCPUs (Intel Xeon).", "r²SCAN single point with band energies (18 atoms, 75 k-points, bands at 17 k-points): 14 s on 4 vCPUs (AMD EPYC).", "Together these used 12 vCPU-minutes."]}}